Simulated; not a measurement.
{"formula": "Ag2WO4", "space_group": "Pnnm", "property": "relaxed structure and ground state", "method": {"name": "r²SCAN+rVV10", "program": "dft", "spin_orbit_shift_from": {"band gap": "r²SCAN+rVV10+SOC", "formation energy": "r²SCAN+rVV10+SOC"}, "in_general": "The crystal is relaxed with density functional theory in a plane-wave PAW code, using r²SCAN+rVV10, with spin. That is r²SCAN, a meta-GGA functional, with the nonlocal rVV10 term for dispersion forces. DFT starts from a learned potential's guess (PET-MAD or PET-OMat) where that lies near the starting structure, and from the starting structure too where the guess goes far. A few collinear magnetic orders are tried wherever a moment survives, and the relaxation keeps the starting symmetry unless such an order lowers it. All this is at 0 K, for perfectly ordered crystals, without zero-point energy, spin–orbit coupling or a Hubbard U."}, "structure": {"cell": {"a": 6.203, "b": 10.077, "c": 11.747}, "sites": [["Ag", "2a", 0, 0, 0], ["Ag", "2c", 0, 0.5, 0], ["Ag", "4e", 0, 0, 0.2758], ["Ag", "8h", 0.013, 0.2447, 0.1447], ["W", "4f", 0, 0.5, 0.3527], ["W", "4g", 0.4842, 0.7242, 0], ["O", "4g", 0.3022, 0.3943, 0], ["O", "4g", 0.3386, 0.9169, 0], ["O", "8h", 0.1624, 0.6558, 0.3867], ["O", "8h", 0.1851, 0.423, 0.2575], ["O", "8h", 0.1856, 0.1752, 0.3832]], "relaxed_in": "r²SCAN+rVV10", "starting_structure": "a calculated one from the Materials Project", "before_relaxation": {"space_group": "Pnn2", "cell": {"a": 5.95, "b": 11.164, "c": 12.305}, "sites": [["Ag", "2a", 0, 0, 0], ["Ag", "2a", 0, 0, 0.3267], ["Ag", "2a", 0, 0, 0.6621], ["Ag", "2b", 0, 0.5, 0.3111], ["Ag", "4c", 0.0132, 0.2458, 0.1433], ["Ag", "4c", 0.0204, 0.2378, 0.4981], ["W", "2b", 0, 0.5, 0.6748], ["W", "2b", 0, 0.5, 0.964], ["W", "4c", 0.0359, 0.2494, 0.8216], ["O", "4c", 0.1276, 0.8109, 0.9366], ["O", "4c", 0.1354, 0.8114, 0.7086], ["O", "4c", 0.1497, 0.5872, 0.8205], ["O", "4c", 0.1858, 0.5795, 0.5821], ["O", "4c", 0.1921, 0.5751, 0.0567], ["O", "4c", 0.1985, 0.3666, 0.709], ["O", "4c", 0.2005, 0.3657, 0.9319], ["O", "4c", 0.2111, 0.6539, 0.3179]]}}, "values": {"volume_Å3_per_atom": 13.11, "density_g_per_cm3": 8.39, "formation_energy_eV_per_atom": -1.432, "cohesive_energy_eV_per_atom": 5.17, "band_gap_eV": 1.57, "least_direct_gap_eV": 1.61, "formation_energy_with_spin_orbit_eV_per_atom": -1.422, "band_gap_with_spin_orbit_eV": 1.53, "magnetic_order": "none"}, "notes_on_the_results": {"notes": ["Relaxed Ag₂WO₄: space group Pnnm, 56 atoms in the primitive cell, 13.11 Å³ per atom, 8.39 g/cm³", "The crystal began in space group Pnn2 with 56 atoms in the primitive cell, and ended within 0.03 Å of this higher symmetry.", "Neighbours: Ag1 and Ag2 have 6 O (2 at 2.16 to 2.26 and 4 at 2.94 to 2.97 Å, the nearest two 180° apart) and 4 Ag at 3.00 to 3.08 Å [more O from 3.33 Å]. Ag3 has 4 O (2 at 2.14 and 2 at 2.46 Å, the nearest two 159° apart) and 2 Ag at 2.91 Å [AgO₄, with angles of 86, 105, 118 and 159°]. Ag4 has 6 O (3 at 2.21 to 2.47 and 3 at 2.88 to 3.08 Å) and 3 Ag (1 at 2.91, 1 at 3.00 and 1 at 3.08 Å) [2 more O at 3.21 Å]. W1 has 6 O (2 at 1.78, 2 at 1.91 and 2 at 2.17 Å) [WO₆ octahedron, uneven bonds, angles 74 to 102°]. W2 has 6 O (3 at 1.78 to 1.80 and 3 at 2.11 to 2.14 Å) [WO₆ octahedron, uneven bonds, angles 73 to 105°]. O1 has 1 W at 1.78 Å and 3 Ag (1 at 2.16 and 2 at 2.89 Å). O2 has 3 W (1 at 2.14 and 2 at 2.17 Å) and 1 Ag at 2.26 Å. O3 has 2 W at 1.91 and 2.11 Å and 2 Ag at 2.23 and 2.94 Å. O4 has 1 W at 1.78 Å and 3 Ag (1 at 2.14, 1 at 2.47 and 1 at 2.88 Å). O5 has 1 W at 1.80 Å and 3 Ag (1 at 2.21, 1 at 2.46 and 1 at 2.97 Å). The shortest W–W distance is 3.27 Å and Ag–W 3.45 Å.", "DFT ends in this structure both from the starting structure and from a learned potential's guess.", "Formation energy: −1.432 eV per atom, from fcc Ag (space group Fm-3m), bcc W (space group Im-3m) and O₂ molecules.", "Magnetism: no moments survive from a start with parallel spins.", "Band gap (r²SCAN+rVV10): 1.57 eV, indirect, from Γ to the zone-boundary point k = (0, 0.5, 0). The least direct gap is 1.61 eV, at a point near k = (0, 0.37, 0). Here k is in the reciprocal axes of the conventional cell.", "Band gap in r²SCAN+rVV10, with spin–orbit coupling: 1.53 eV, against 1.57 eV without it. With it the least direct gap is 1.57 eV.", "In r²SCAN+rVV10 the coupling raises the formation energy by 0.010 eV per atom, to −1.422."]}, "run_times": {"this_calculation": ["The learned potential PET-MAD, first guess at the structure, which DFT may not use (56 atoms): 23 s on 4 vCPUs (Intel Xeon).", "r²SCAN+rVV10 single point, 2 runs (56 atoms, 12 k-points, spin-polarised): 32 to 63 s each on 16 vCPUs.", "r²SCAN+rVV10 single point (56 atoms, 8 k-points): 47 s on 4 vCPUs (Intel Xeon).", "r²SCAN+rVV10 relaxation, 5 runs (56 atoms): from 31 s (12 k-points, 2 steps) to 2.4 min (16 k-points, 12 steps) on 16 vCPUs, summing to 6.3 min.", "r²SCAN+rVV10 single point with band energies, 3 runs (56 atoms, 12 k-points): from 19 s (bands at 10 k-points) to 47 s (bands at 12 k-points) on 16 vCPUs, summing to 1.8 min.", "r²SCAN+rVV10+SOC single point with band energies (56 atoms, 8 k-points, bands at 12 k-points): 2.2 min on 16 vCPUs (AMD EPYC).", "Together these used 3.3 vCPU-hours."]}}